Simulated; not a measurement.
{"formula": "CdZn2O3", "space_group": "Cc", "property": "band gap", "method": {"name": "HSE06, without phonons or spin–orbit coupling, but for the values that name the coupling", "program": "dft", "known_error": "In our tests on 31 oxides and halides of Zn, Cd, Ga, In, Ge, Sn or Sb, HSE06's gap was nearly always narrower than the measured one, by 0.55 eV on average."}, "values": {"band_gap_eV": 1.72, "gap_type": "direct", "valence_top_at": "Γ", "conduction_bottom_at": "Γ", "least_direct_gap_eV": 1.72, "band_gap_with_spin_orbit_eV": 1.7}, "structure": {"cell": {"a": 5.762, "b": 10.077, "c": 5.715, "beta": 108.59}, "sites": [["Cd", "4a", 0, 0.0877, 0], ["Zn", "4a", 0.0005, 0.4177, 0.0065], ["Zn", "4a", 0.0016, 0.2558, 0.5078], ["O", "4a", 0.0988, 0.4189, 0.3712], ["O", "4a", 0.1405, 0.2671, 0.8738], ["O", "4a", 0.143, 0.0985, 0.4027]], "relaxed_in": "r²SCAN", "starting_structure": "a calculated one from the Alexandria database"}, "ground_state": {"method": "r²SCAN", "program": "dft", "energy_above_hull_meV_per_atom": 47, "band_gap_eV": 0.57, "magnetic_order": "none"}, "notes_on_the_results": {"notes": ["The gap with spin–orbit coupling is HSE06's, less the 0.02 eV that the coupling takes from the gap in r²SCAN on this structure."]}, "run_times": {"this_property": ["HSE06 single point (12 atoms, 5×5×5 k-mesh): 63 s on 16 vCPUs (AMD EPYC).", "r²SCAN+SOC single point with band energies (12 atoms, 96 k-points, with a search for the band edges): 2.2 min on 16 vCPUs (AMD EPYC).", "Together these used 52 vCPU-minutes.", "Of these, the runs added for a study of the band edges with spin–orbit coupling used 35 vCPU-minutes."]}}